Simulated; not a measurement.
{"formula": "Ca2MgPd3Sn4", "space_group": "P-4m2", "property": "plasma frequency and Fermi velocity", "method": {"name": "r²SCAN", "program": "The DFT code and BoltzTraP2 26.3.1", "known_error": "In our tests on 28 metals, its plasma frequencies missed the measured ones by 13% in the median and were mostly too high, most of all in the magnets Fe and FeSn, at 1.7 and 2.6 times the measured."}, "notes": ["BoltzTraP2 interpolated the bands from 594 irreducible k-points. The sums over the Fermi surface are at 300 K, without spin–orbit coupling. The plasma frequency is Drude's, unscreened. All electrons are taken to have one mean free path λ, which isn't calculated. Correlations that make electrons heavier are left out."], "structure": {"cell": {"a": 4.437, "c": 11.645}, "sites": [["Ca", "2g", 0, 0.5, 0.2532], ["Mg", "1a", 0, 0, 0], ["Pd", "1b", 0.5, 0.5, 0], ["Pd", "2g", 0, 0.5, 0.6306], ["Sn", "1c", 0.5, 0.5, 0.5], ["Sn", "1d", 0, 0, 0.5], ["Sn", "2g", 0, 0.5, 0.8554]], "relaxed_in": "r²SCAN", "starting_structure": "a calculated one from the Alexandria database"}, "values": {"plasma_frequency_eV": 5.15, "rms_fermi_velocity_1e5_m_per_s": 7.17, "resistivity_times_mean_free_path_1e-16_ohm_m2": 13.7, "lowest_plasma_frequency_eV": 4.47, "highest_plasma_frequency_eV": 5.46, "resistivity_times_mean_free_path_along_best_axis_1e-16_ohm_m2": 11.9, "resistivity_times_mean_free_path_along_worst_axis_1e-16_ohm_m2": 19.8}, "ground_state": {"method": "r²SCAN", "program": "dft", "energy_above_hull_meV_per_atom": 81, "magnetic_order": "none"}, "notes_on_the_results": {"notes": ["The plasma frequency is 5.46 eV in the ab plane and 4.47 along c, with a root mean square of 5.15. On their own k-mesh, these sums have 0.45 states per eV and atom at the Fermi level.", "The resistivity times λ is 11.9 × 10⁻¹⁶ Ω m² in the ab plane and 19.8 along c, with a harmonic mean of 13.7."]}, "run_times": {"this_property": ["r²SCAN single point with band energies (10 atoms, 196 k-points, bands at 45 k-points): 38 s on 4 vCPUs (Intel Xeon).", "r²SCAN single point with band energies, 6 runs (10 atoms, 196 k-points): from 23 s (bands at 320 k-points) to 58 s (bands at 234 k-points) on 16 vCPUs, summing to 3.6 min.", "BoltzTraP2, band interpolation and Boltzmann transport, 4 runs (10 atoms, 7 bands): from 7 s (45 irreducible k-points) to 11 s (594 irreducible k-points) on 4 vCPUs (AMD EPYC), summing to 34 s.", "Together these used 62 vCPU-minutes."]}}